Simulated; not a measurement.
{"formula": "Cs2CoTiS4", "space_group": "Fddd", "property": "band gap", "method": {"name": "HSE06, without phonons or spin–orbit coupling", "program": "dft", "known_error": "In our tests on 44 magnetic insulators of 3d metals, HSE06 missed the measured gap, mostly an edge of absorption, by 0.7 eV on average, and was usually too wide."}, "notes": ["Whether the gap is direct is judged in the zone of the magnetic cell, which is twice as large as the crystal's primitive cell and folds its bands.", "HSE06 can open a false gap in a magnetic chalcogenide, pnictide or intermetallic compound of V, Cr, Fe, Co or Ni that is really a metal, or make a real gap far too wide: in one of our tests three times the measured one.", "Excitations within a partly filled d shell can absorb light far below this gap.", "The remaining notes are on the crystal's structure and ground state.", "r²SCAN+rVV10 can choose the wrong magnetic order, or give one to a crystal that really has none."], "values": {"band_gap_eV": 3.23, "gap_type": "indirect, but nearly direct", "least_direct_gap_eV": 3.24}, "structure": {"origin_choice": 2, "cell": {"a": 5.645, "b": 13.716, "c": 24.701}, "sites": [["Cs", "16g", 0.125, 0.125, 0.4492], ["Co", "8a", 0.125, 0.125, 0.125], ["Ti", "8b", 0.125, 0.125, 0.625], ["S", "32h", 0.1273, 0.2828, 0.3245]], "relaxed_in": "r²SCAN+rVV10", "starting_structure": "a calculated one from the Alexandria database"}, "ground_state": {"method": "r²SCAN+rVV10", "program": "dft", "energy_above_hull_meV_per_atom": 0, "band_gap_eV": 1.55, "magnetic_order": "antiferromagnetic"}, "run_times": {"this_property": ["HSE06 single point with band energies (32 atoms, 6 k-points, bands at 6 k-points, spin-polarised): 2.0 min on 32 vCPUs (Intel Xeon)."]}}